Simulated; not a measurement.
{"formula": "ZnBe2S3", "space_group": "Fdd2", "property": "point defect", "of": {"defect": "Li on Be's site", "site": ["Be", "8a", 0, 0, 0.4999]}, "method": {"name": "r²SCAN supercell at one k-point, searched from several starting structures in PBEsol, corrected for its size, and set against HSE06's band edges", "program": "VASP 6.6.1, with our DFT code for the band edges and the permittivity, and pydefect 0.10.1 for the correction", "known_error": "Twenty-four acceptors' levels were 0.26 eV from measured ones on average, and mostly too deep, and localised holes were up to 0.8 eV too deep; formation energies were 0.5 eV off for Schottky and Frenkel pairs, nearly all in halides, and a like calculation of neutral oxygen vacancies was 0.8 eV off."}, "notes": ["The remaining notes are on the crystal's structure and ground state.", "The gap in r²SCAN is typically 20 to 30% too narrow, by our tests."], "caution": "Some of these results are doubtful; see the notes after them.", "structure": {"cell": {"a": 7.148, "b": 21.424, "c": 10.031}, "sites": [["Zn", "16b", 0.0017, 0.1696, 0], ["Be", "8a", 0, 0, 0.0005], ["Be", "8a", 0, 0, 0.4999], ["Be", "16b", 0.0009, 0.1656, 0.4991], ["S", "16b", 0.0018, 0.2576, 0.1332], ["S", "16b", 0.0161, 0.4212, 0.6233], ["S", "16b", 0.0162, 0.0825, 0.6174]], "relaxed_in": "r²SCAN", "starting_structure": "a calculated one from the Alexandria database"}, "values": {"host_band_gap_eV": 4.1, "stable_charges": [0, -1], "further_charges_may_be_stable": true, "transition_levels": [{"charges": "0/-1", "above_valence_band_eV": 0.46, "below_conduction_band_eV": 3.64}], "formation_energy_with_fermi_level_at_valence_band_top_eV": {"+1": 1.52, "0": 1.33, "-1": 1.79}, "formation_energy_with_fermi_level_in_mid_gap_eV": -0.26, "growth_for_these_energies": {"favours_the_defect": "most", "chemical_potentials_from_elements_at_0_K_eV": {"Li": -2.27, "Be": -2.44}, "in_equilibrium_with": ["the phases into which the crystal would decompose, in its place", "elemental S", "solid BeS from the Materials Project", "solid Li₂S from the Materials Project"]}, "unpaired_electrons": {"0": 1, "-1": 0}}, "ground_state": {"method": "r²SCAN", "program": "our DFT code", "energy_above_hull_meV_per_atom": 19, "magnetic_order": "none"}, "notes_on_the_results": {"notes": ["Charges from +1 to −1 were calculated, in a supercell of 72 atoms whose images lie 10.0 Å apart. There, at one mean-value k-point, away from Γ, VASP relaxed eleven defect structures with PBEsol, and then, with r²SCAN, the best at each charge that the defect held. A relaxation stops, often at its first step in the second functional, once it is predicted to gain under 4 meV more in the first or 8 meV in the second, and that gain is counted. One that runs out of steps may have up to 50 meV left. The size correction (after Kumagai and Oba) uses a static permittivity of 7.7 to 7.8 by axis. Of three sites it is on the one that is lowest at a charge of −1, by 0.18 and 0.26 eV in PBEsol. Its other charges were started only there, and on another site its levels may differ.", "Aligned by the mean electrostatic potential, HSE06's valence-band top lies 0.46 eV below r²SCAN's, and its conduction-band bottom 0.09 eV above r²SCAN's, whose gap is 3.56 eV with the supercell's settings. Unless it is said below, a deep level stays put while those edges move, so its depth changes by that edge's shift.", "At the level (0/−1) the hole is localised on a single S (one with 2 Be, 1 Li and 1 Zn neighbours), though it is at the point of spreading. Its energy is taken from the orbital that it empties, in the distorted cell with that orbital filled, since r²SCAN would spread it out, and moves with the valence-band top from r²SCAN to HSE06. In our tests holes that spread this far over their neighbours came out 0.2 to 0.3 eV too deep in a cell of the usual size. It isn't known whether the defect can turn positive, since no starting structure put a second hole into the first one's distortion.", "At a charge of −1, it has 4 S at 2.32 Å, where Be had 4 S at 2.14 Å. At a charge of 0 the defect has the localised hole. 50% of its orbital is on one S, with 10% on another S nearby. The first S's 2 bonds to Be, of 2.08 Å, lengthen by 0.06 Å, its bond to Zn, of 2.27 Å, lengthens by 0.06 Å, and its bond to Li, of 2.31 Å, lengthens by 0.26 Å. The S moves 0.19 Å relative to those neighbours.", "At a charge of +1 it or the atoms near it can rearrange, but the best such structure that was found misses being stable by 0.19 eV where it comes nearest: it has 4 S at 2.20 to 2.34 Å, where Be had 4 S at 2.14 Å, and lies 0.5 Å off the site, and 2 S atoms have moved 0.8 Å off their sites, and two S have formed a bond of 2.13 Å.", "These energies put the crystal 19 meV per atom above its competing phases of other formulas, which is within the functional's error, so it is taken as level with them, which narrows the chemical potentials' range or fixes them.", "The following capture's numbers are only for information, and aren't settled, since the carrier is loosely trapped, and in GaN such a one's emission came out 0.8 eV too low. At a charge of 0 the defect can capture an electron from the conduction-band bottom, which frees 3.64 eV. The atoms then move, by 1.5 amu^½ Å in mass-weighted distance, and give 0.44 eV to phonons, so the emission peaks at 3.20 eV. Of that relaxation, 0.12 eV is the correction for the cell's size, mostly for the ions' polarisation beyond it. The motion and its forces are only those within the cell. By the forces that set off that motion, the phonons' mean energy is 51 meV, and so the Huang–Rhys factor is 8.6. That makes the band 0.35 eV wide at half its height in the cold, and 0.41 eV at 300 K. The two states' parabolas cross 5.8 eV up, which is the classical barrier to capture without light. Any error in HSE06's gap passes into these energies.", "With the Fermi level less than 2.31 eV below the conduction-band bottom its energy is below zero, so it would form until it had pushed the Fermi level back.", "Only the nearest neighbours are listed, so longer bonds may be left out. HSE06 often makes so wide a gap too narrow, by a few tenths of an eV or, in the widest, by over 2 eV, so levels may lie further from one edge or both than is given, and one just inside the true gap may be missed. The edges' error also passes into the formation energies of charged states, and of those with a shallow or localised carrier."]}, "run_times": {"this_property": ["Our DFT code, r²SCAN single point (24 atoms, 32 k-points): 13 s on 4 vCPUs (Intel Xeon).", "Our DFT code, HSE06 single point with band energies (24 atoms, 15 k-points, bands at 1 k-point): 45 s on 16 vCPUs (AMD EPYC).", "Our DFT code, r²SCAN single point with band energies (24 atoms, 63 k-points, bands at 4 k-points): 18 s on 4 vCPUs (Intel Xeon).", "Our DFT code, r²SCAN DFPT Γ-point phonons, permittivity and Born charges with their ground state (24 atoms, 32 k-points, further k-points of its own for the field's response): 78 s on 16 vCPUs (AMD EPYC).", "pydefect, finite-size charge corrections, 17 runs: 3 to 6 s each on 4 vCPUs (AMD EPYC), summing to 63 s.", "Its runs, timed or not, include those on the perfect crystal, and any on an element, but not those behind its hull of competing phases."]}}